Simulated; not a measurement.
{"formula": "BaSrO2", "space_group": "P4/mmm", "property": "electronic permittivity and Born charges", "method": {"name": "HSE06 perturbation theory, with the ions held, on the structure from r²SCAN", "program": "dft", "known_error": "In our tests of HSE06 on 19 crystals without moments, the electronic permittivity was typically 2% from the measured one, and at worst 35% too low."}, "notes": ["The indices and the reflectance, at normal incidence, hold well below the gap and above the vibrations, and the polarisability is by Clausius and Mossotti's relation. A single permittivity is a mean over directions, and the single index and the reflectance follow from the mean electronic permittivity. The principal indices are listed lowest first, and the birefringence is their spread.", "Tensors have x along a and y in the plane of a and b, and a Born tensor is that of the atom at its site's listed position, with a row for each direction of the field. An element's sites are numbered in the structure's order.", "The structure's stability wasn't tested in HSE06.", "The remaining notes are on the crystal's structure and ground state.", "The gap in r²SCAN is typically 20 to 30% too narrow, by our tests."], "caution": "The crystal's structure or ground state is in some doubt; see the notes after the results.", "structure": {"cell": {"a": 3.8, "c": 5.368}, "sites": [["Ba", "1a", 0, 0, 0], ["Sr", "1d", 0.5, 0.5, 0.5], ["O", "1b", 0, 0, 0.5], ["O", "1c", 0.5, 0.5, 0]], "relaxed_in": "r²SCAN", "starting_structure": "a calculated one from the Materials Project"}, "values": {"electronic_permittivity": 3.53, "refractive_index": 1.88, "principal_refractive_indices": [1.879, 1.88, 1.88], "birefringence": 0.001, "reflectance_below_the_gap": 0.093, "electronic_polarisability_Å3_per_formula_unit": 8.47, "electronic_permittivity_tensor": [[3.54, 0, 0], [0, 3.54, 0], [0, 0, 3.53]], "born_charges_e": [{"site": "Ba", "mean": 2.66, "tensor": [[2.69, 0, 0], [0, 2.69, 0], [0, 0, 2.61]]}, {"site": "Sr", "mean": 2.42, "tensor": [[2.4, 0, 0], [0, 2.4, 0], [0, 0, 2.46]]}, {"site": "O1", "mean": -2.49, "tensor": [[-2.32, 0, 0], [0, -2.32, 0], [0, 0, -2.82]]}, {"site": "O2", "mean": -2.6, "tensor": [[-2.77, 0, 0], [0, -2.77, 0], [0, 0, -2.25]]}]}, "ground_state": {"method": "r²SCAN", "program": "dft", "energy_above_hull_meV_per_atom": 52, "magnetic_order": "none"}, "notes_on_the_results": {"notes": ["The remaining notes are on the crystal's structure and ground state.", "Another structure of this formula, one from the Materials Project in space group R-3m, lies 29 meV per atom below the crystal."]}, "run_times": {"this_property": ["HSE06 single point (4 atoms, 64 k-points): 8 s on 16 vCPUs (AMD EPYC).", "HSE06 DFPT permittivity and Born charges with their ground state (4 atoms, 64 k-points, further k-points of its own for the field's response): 16 s on 16 vCPUs (AMD EPYC).", "Together these used 6.4 vCPU-minutes."]}}